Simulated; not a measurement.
{"title": "HF breaking the last Ge–Si back bond of (*Si)Ge(OH)₃, on Si(111), with one H on each top Si atom", "sort": "cleavage of the last back bond", "process": "chemical etching, by neutral molecules or atoms in a vacuum, with no ions, light or solvent", "equation": "(*Si)Ge(OH)₃ + HF(g) → *SiH + GeF(OH)₃(g)", "notation": "A star marks an atom that is bound to the rest of the solid, a dot a dangling bond, and (g) one molecule or atom in the gas.", "surface": "Si(111), with one H on each top Si atom. In place of one H, a further Ge atom with OH, OH and OH was bound to the surface.", "molecules": ["HF, hydrogen fluoride"], "series": [{"series": "A molecule breaks one of a surface atom's bonds (the proton's relay: none; the surface: Si(111), with one H on each top Si atom; the site: 1; the bond: to *Si (a back bond); the atom's end groups: (OH)₃; the atom's bonds to the solid: 1; the added atom: Ge)", "what_changes": "the etchant", "here": "HF"}, {"series": "A molecule breaks one of a surface atom's bonds (the etchant: HF; the surface: Si(111), with one H on each top Si atom; the site: 1; the bond: to *Si (a back bond); the atom's end groups: (OH)₃; the atom's bonds to the solid: 1; the added atom: Ge)", "what_changes": "the proton's relay", "here": "none"}, {"series": "A molecule breaks one of a surface atom's bonds (the etchant: HF; the proton's relay: none; the surface: Si(111), with one H on each top Si atom; the site: 1; the bond: to *Si (a back bond); the atom's bonds to the solid: 1; the added atom: Ge)", "what_changes": "the atom's end groups", "here": "(OH)₃"}], "method": {"slab": "The slab was cut from the bulk crystal, with 3 bilayers and an H-capped back. The lowest bilayer and its H are held. For this record DFT relaxed all but the 27 held atoms of the slab's 78 (GeSi₅₄H₂₀O₃), in a periodic cell of 11.53 by 11.53 Å at 120° (1.15 nm²) that is 27.5 Å high. The cell's sides and the held atoms' places were set beforehand, with our DFT code, another plane-wave PAW code.", "dft": "Plane-wave PAW DFT in VASP 6.6.1, with a cutoff of 500 eV, a 2×2 mesh of k-points shifted from Γ by 0.5 and 0.5 of a step, Gaussian smearing of 0.01 eV and a dipole correction. Each gas is one molecule in a box, at the same cutoff. The PAW datasets are VASP's F_GW_new, Ge_d, H_GW, O_GW_new and Si, whose projectors are applied in real space on slabs. Structures were converged on r²SCAN+rVV10's own forces, to 0.03 eV/Å unless a doubt says otherwise, by our optimiser, in which a learned potential only chooses the next point. Each energy is then a single point from a fresh start, with its total moment held at a whole number. Where a closed shell on a slab had orbitals that polarise easily, or a narrow gap, a start with opposed moments was tried too, and a triplet if that won, if the gap was narrow or, in r²SCAN+rVV10, if one atom had filled and empty levels close together. A molecule with a small gap was tried at other total moments. Other methods began from r²SCAN+rVV10's moments, and on a slab kept an open shell's total. The lowest state is given, and that search can miss a lower one. The values in HSE06-D3(BJ), rev-vdW-DF2 and RPBE are such single points on r²SCAN+rVV10's structures, and not those methods' own minima or saddles. RPBE has no dispersion term, so can put a state that dispersion binds, as it does a large adsorbed molecule, far too high. Short launches in RPBE start each run, seed its spins, and print the charges of r²SCAN+rVV10's orbitals, which they then hold still. Their energies and forces, of which VASP can warn, aren't used. HSE06's exact exchange is on VASP's coarser grid (PRECFOCK = Fast), which by an estimate puts about 1% of such cases off by 0.02 to 0.05 eV, or over 10% of a small value.", "search": "Paths were searched with the potential PET-MAD (PET-MAD-S 1.6, learned from r²SCAN without spin), with D3(BJ) added. From 1 choice of reacting atoms it relaxed 112 poses with the bonds half made, tried to climb from 16 of them to saddles, and drove the bonds from 10 other starts, and found 19 paths, repeats included. 3 of the lowest paths were then tried in DFT. The record gives one that runs downhill from the gas if there is one, and otherwise the lowest, preferring those without side reactions. Each saddle has a negative curvature in DFT, and was followed down on both sides. A lower path, or another reaction altogether, may exist. Any barrier between the gas and the path's start wasn't searched for in DFT. Beside those counts, a second search from 40 new starts, with another learned potential, offered DFT one further path. The lowest product was also sought by a second search, from new starts.", "clusters": "A value “on a cluster” is the slab's in HSE06-D3(BJ), plus the named method's less HSE06-D3(BJ)'s on H13FGeO3Si4, which is cut from each structure around the reacting atoms, with H on its 9 cut bonds. A gas is its own cluster. Those runs are PySCF's, all-electron and scalar-relativistic (X2C), with density fitting and no counterpoise correction. The functionals are in x2c-TZVPPall with added diffuse functions, and the VV10 and rVV10 terms are evaluated on densities that were converged without them. CCSD(T) is on restricted Hartree–Fock orbitals in x2c-TZVPPall, with a frozen core, and without the empty natural orbitals that MP2 and HSE06 hardly fill. MP2 adds those orbitals and the step to x2c-QZVPPall with diffuse functions, without extrapolating. Whatever the cluster leaves out, such as most of a molecule's binding by dispersion, stays the hybrid's. As a test of the cut, the change from r²SCAN+rVV10 to HSE06-D3(BJ) in the barrier differs by 0.00 eV between cluster and slab, or 0% of that value. In six steps of deposition, ωB97M-V's values on a cluster lay a mean 0.07 eV (6%) from its values on the whole slab in our DFT code, mostly binding more, and 0.19 eV (25%) for one adsorption.", "zero_point_terms": "They are harmonic, from the vibrations of 13 atoms at and around the reacting bonds, with all the others held. DFT's are from central differences of 0.03 Å, which soften the turning of an X–H, so that a free H₂'s or HF's reads up to about 200i cm⁻¹. "}, "known_errors": ["Where 17 saddles from the same search were set against experiments, mostly for small molecules on silicon and metals, r²SCAN+rVV10's energy from the gas was off by 0.38 eV on average (70% of their mean size), and too low in 16. Against seven measured activation energies of eliminations from silanes, halodisilanes and germanes in the gas, r²SCAN+rVV10 with zero-point terms was off by 0.18 eV on average (8%), and missed our mark on the changes between like reactions (0.28 eV off, or about 100% of their mean size). On those molecules ωB97M-V (7%) and CCSD(T) (5%) met our marks. The highest step of one atom's removal didn't predict the measured activation energies of eight whole etches of Si and SiO₂, and missed our mark. Three of those, all by halogens or their atoms, had a stage for which no path to a stable product was found, and the other five were off by 0.8 eV on average (about 80%). These checks, and any counts of repeated searches, are from calculations in our DFT code, another code. The quickest 26 of 28 steps that were searched afresh in both codes had the same sort of outcome, though in one a search found only a part of the path. Their r²SCAN+rVV10 barriers and other energies differed by a mean 0.018 eV (under 2%), and by at most 0.05 eV but for two reaction energies (0.13 and 0.28 eV), whose searches probably found different products. The other 2 weren't compared.", "In a random 44 steps with a whole barrier, a harder search from another seed moved that by a mean 0.04 eV (3%), and lowered no highest saddle by over 0.05 eV, but in two it found only a barrier 0.3 or 0.5 eV (5 or 48%) higher. Of eight with a partial or stray path, it lowered one by 1.05 eV (75% of those barriers' mean). Of 11 with no barrier, it gave a saddle in one. ", "Energies are electronic ones, extrapolated to no smearing, with no zero-point, thermal or entropy terms and no spin–orbit coupling. They hold for this slab and coverage, and the slab's size wasn't varied for this case."], "reacting_bonds": {"mechanism_searched": "The reacting Ge atom gains F, and the Si atom from which it parts gains H.", "site_and_mechanism": "directly", "bonds_to_form": ["Ge72–F79", "Si46–H80"], "bonds_to_break": ["F79–H80", "Ge72–Si46"]}, "outcome": "One saddle was found on the path.", "values": [{"quantity": "barrier", "definition": "The energy of the saddle less that of the path's start.", "eV": {"r²SCAN+rVV10": 1.96, "CCSD(T) on a cluster": 2.32, "HSE06-D3(BJ)": 2.18, "rev-vdW-DF2": 1.94, "RPBE": 2.09, "ωB97M-V on a cluster": 2.24}, "agreement": "The slab's 3 methods with dispersion span 0.24 eV, or 12% of r²SCAN+rVV10's value.", "zero_point_term_to_add_eV": {"r²SCAN+rVV10": -0.12}}, {"quantity": "saddle's energy from the gas", "definition": "The energy of the saddle less that of the reactants apart. It's negative where the saddle lies below the gas's level.", "eV": {"r²SCAN+rVV10": 1.34, "CCSD(T) on a cluster": 1.83, "HSE06-D3(BJ)": 1.62, "rev-vdW-DF2": 1.36, "RPBE": 1.74, "ωB97M-V on a cluster": 1.7}, "agreement": "The slab's 3 methods with dispersion agree on the sign, and span 0.28 eV, or 21% of r²SCAN+rVV10's value. RPBE, without dispersion, has the same sign as r²SCAN+rVV10.", "zero_point_term_to_add_eV": {"r²SCAN+rVV10": -0.03}}, {"quantity": "reverse barrier", "definition": "The energy of the saddle less that of the path's end.", "eV": {"r²SCAN+rVV10": 1.64, "CCSD(T) on a cluster": 2.09, "HSE06-D3(BJ)": 1.76, "rev-vdW-DF2": 1.52, "RPBE": 1.97, "ωB97M-V on a cluster": 1.98}, "agreement": "The slab's 3 methods with dispersion span 0.24 eV, or 15% of r²SCAN+rVV10's value.", "zero_point_term_to_add_eV": {"r²SCAN+rVV10": -0.04}}, {"quantity": "adsorption energy", "definition": "The energy of the path's start less that of the reactants apart. It's negative where the gas binds, before it reacts. Only places near the reacting sites were searched.", "eV": {"r²SCAN+rVV10": -0.62, "CCSD(T) on a cluster": -0.49, "HSE06-D3(BJ)": -0.56, "rev-vdW-DF2": -0.58, "RPBE": -0.36, "ωB97M-V on a cluster": -0.54}, "agreement": "The slab's 3 methods with dispersion agree on the sign, and span 0.06 eV, or 10% of r²SCAN+rVV10's value. RPBE, without dispersion, has the same sign as r²SCAN+rVV10.", "zero_point_term_to_add_eV": {"r²SCAN+rVV10": 0.1}}, {"quantity": "reaction energy", "definition": "The energy of the products apart less that of the reactants apart. It's negative where the step releases energy. The surface after was relaxed from this path's end, and may not be in its lowest form.", "eV": {"r²SCAN+rVV10": -0.03, "CCSD(T) on a cluster": 0.01, "HSE06-D3(BJ)": 0.17, "rev-vdW-DF2": 0.09, "RPBE": -0.36, "ωB97M-V on a cluster": 0.01}, "agreement": "The slab's 3 methods with dispersion lie on both sides of zero, and span 0.20 eV.", "zero_point_term_to_add_eV": {"r²SCAN+rVV10": -0.01}}, {"quantity": "reaction energy before anything leaves", "definition": "The energy of the path's end less that of the reactants apart.", "eV": {"r²SCAN+rVV10": -0.3, "CCSD(T) on a cluster": -0.26, "HSE06-D3(BJ)": -0.13, "rev-vdW-DF2": -0.16, "RPBE": -0.23, "ωB97M-V on a cluster": -0.28}, "agreement": "The slab's 3 methods with dispersion agree on the sign, and span 0.17 eV, or 57% of r²SCAN+rVV10's value. RPBE, without dispersion, has the same sign as r²SCAN+rVV10.", "zero_point_term_to_add_eV": {"r²SCAN+rVV10": 0.01}}, {"quantity": "desorption energy of what leaves", "definition": "The energy of the products apart less that of the path's end. It includes the surface's relaxation afterwards, and no barrier to it was searched for.", "eV": {"r²SCAN+rVV10": 0.27, "CCSD(T) on a cluster": 0.27, "HSE06-D3(BJ)": 0.31, "rev-vdW-DF2": 0.25, "RPBE": -0.13, "ωB97M-V on a cluster": 0.29}, "agreement": "The slab's 3 methods with dispersion agree on the sign, and span 0.06 eV, or 22% of r²SCAN+rVV10's value. RPBE, without dispersion, has the opposite sign to r²SCAN+rVV10.", "zero_point_term_to_add_eV": {"r²SCAN+rVV10": -0.02}}], "rate_constants": {"about": "log₁₀ of rates in s⁻¹ over one saddle at one site, by harmonic transition-state theory. Each takes its method's energies, and r²SCAN+rVV10's quantum vibrations of the atoms that the zero-point terms cover, with those under 50 cm⁻¹ raised to that. The spread is that of the methods with dispersion. It isn't the whole error, since tunnelling, other paths, anharmonic motion and the other atoms' entropy are left out. None is given where a barrier is too low for the theory, or from a molecule that the method binds by under 3kT. They haven't been checked against measurements, and aren't rates of growth or etching.", "tables": [{"of": "From the gas over the saddle. It's for a free site and an ideal gas at 1 Torr, and holds while adsorbed molecules mostly desorb again. None is given where they would mostly fill the site.", "rates": [{"celsius": 25, "log10_per_second": {"r²SCAN+rVV10": -19.8, "CCSD(T) on a cluster": -28.1, "HSE06-D3(BJ)": -24.6, "rev-vdW-DF2": -20.0, "RPBE": -26.4, "ωB97M-V on a cluster": -25.8}, "spread_in_decades": 8.3}, {"celsius": 250, "log10_per_second": {"r²SCAN+rVV10": -10.5, "CCSD(T) on a cluster": -15.3, "HSE06-D3(BJ)": -13.3, "rev-vdW-DF2": -10.7, "RPBE": -14.3, "ωB97M-V on a cluster": -14.0}, "spread_in_decades": 4.8}, {"celsius": 600, "log10_per_second": {"r²SCAN+rVV10": -5.5, "CCSD(T) on a cluster": -8.4, "HSE06-D3(BJ)": -7.2, "rev-vdW-DF2": -5.6, "RPBE": -7.8, "ωB97M-V on a cluster": -7.6}, "spread_in_decades": 2.9}]}, {"of": "From the path's start over the saddle. The molecule can desorb instead, so this doesn't rank gases by how readily they react.", "rates": [{"celsius": 25, "log10_per_second": {"r²SCAN+rVV10": -19.2, "CCSD(T) on a cluster": -25.3, "HSE06-D3(BJ)": -22.9, "rev-vdW-DF2": -18.7, "RPBE": -21.4, "ωB97M-V on a cluster": -23.9}, "spread_in_decades": 6.6}, {"celsius": 250, "log10_per_second": {"r²SCAN+rVV10": -5.8, "CCSD(T) on a cluster": -9.3, "HSE06-D3(BJ)": -7.9, "rev-vdW-DF2": -5.6, "RPBE": -7.1, "ωB97M-V on a cluster": -8.5}, "spread_in_decades": 3.7}, {"celsius": 600, "log10_per_second": {"r²SCAN+rVV10": 1.3, "CCSD(T) on a cluster": -0.7, "HSE06-D3(BJ)": 0.1, "rev-vdW-DF2": 1.5, "RPBE": 0.6, "ωB97M-V on a cluster": -0.3}, "spread_in_decades": 2.2}]}, {"of": "Backwards from the path's end over the saddle. The molecule can desorb instead, so this doesn't rank gases by how readily they react.", "rates": [{"celsius": 25, "log10_per_second": {"r²SCAN+rVV10": -16.0, "CCSD(T) on a cluster": -23.6, "HSE06-D3(BJ)": -17.9, "rev-vdW-DF2": -13.9, "RPBE": null, "ωB97M-V on a cluster": -21.7}, "spread_in_decades": 9.7}, {"celsius": 250, "log10_per_second": {"r²SCAN+rVV10": -4.5, "CCSD(T) on a cluster": -8.8, "HSE06-D3(BJ)": -5.6, "rev-vdW-DF2": -3.3, "RPBE": null, "ωB97M-V on a cluster": -7.7}, "spread_in_decades": 5.5}, {"celsius": 600, "log10_per_second": {"r²SCAN+rVV10": 1.7, "CCSD(T) on a cluster": -0.9, "HSE06-D3(BJ)": 1.0, "rev-vdW-DF2": 2.4, "RPBE": null, "ωB97M-V on a cluster": -0.3}, "spread_in_decades": 3.3}]}]}, "notes": ["A separate search over sites and conformers found no product of this equation alone that lies more than 0.05 eV below this path's."], "states": {"about": "All of these are r²SCAN+rVV10's, unless a key names another method. An atom's number is its place in the cell, and a bonded neighbour is any atom within about 1.3 times the sum of the covalent radii, which at a saddle can be a mere contact. Energies count from the surface before the step, with any arriving gas far away. An imaginary wavenumber is from DFT's curvature along a direction that the optimiser's model gave, so its size is roughly a lower limit. Stiff vibrations are the harmonic ones above 1300 cm⁻¹, of the atoms around the reacting bonds alone. A slab's gap and edges are those of the whole thin slab at its k-points, surface states and underside included, so they aren't the material's own. Those points omit Γ, so they can overstate even the slab's gap, and serve only to compare states. Where a molecule has no bound empty level, its LUMO is a state of its box. The dipole is the whole cell's, and is positive where its positive end is on top. Bader's charges are left out where their basins were doubtful, and on a slab with covalent bonds between like atoms, where their signs can mislead. Hirshfeld's are on another scale, and are usually several times smaller. ", "in_order": [{"state": "the surface before the step", "is": "a minimum", "lengths_Å": {"Ge72–Si46": 2.37}, "stiff_vibrations_per_cm": [3768, 3784, 3790], "bonded_neighbours_Å": {"Si46": "Si43 2.34, Si45 2.34, Si37 2.34, Ge72 2.37", "Ge72": "O75 1.78, O73 1.78, O77 1.78, Si46 2.37"}, "hirshfeld_charges_e": {"Si46": 0.01, "Ge72": 0.45}, "gap_eV": {"r²SCAN+rVV10": 1.43, "HSE06-D3(BJ)": 1.85}, "band_edges_from_the_vacuum_eV": {"r²SCAN+rVV10": {"highest_filled": -5.17, "lowest_empty": -3.74}, "HSE06-D3(BJ)": {"highest_filled": -5.44, "lowest_empty": -3.59}}, "dipole_e_Å": -0.07}, {"state": "the arriving gas", "is": "a molecule of HF", "lengths_Å": {"F79–H80": 0.92}, "stiff_vibrations_per_cm": [4055], "bonded_neighbours_Å": {"F79": "H80 0.92", "H80": "F79 0.92"}, "hirshfeld_charges_e": {"F79": -0.22, "H80": 0.22}, "homo_lumo_gap_eV": {"r²SCAN+rVV10": 9.72, "HSE06-D3(BJ)": 10.73}}, {"state": "the path's start", "is": "a minimum", "energy_eV": -0.62, "lengths_Å": {"Ge72–F79": 3.32, "Si46–H80": 4.3, "F79–H80": 0.97, "Ge72–Si46": 2.37}, "stiff_vibrations_per_cm": [3117, 3654, 3769, 3770], "bonded_neighbours_Å": {"Si46": "Si45 2.34, Si37 2.34, Si43 2.35, Ge72 2.37", "Ge72": "O75 1.77, O73 1.78, O77 1.83, Si46 2.37", "F79": "H80 0.97", "H80": "F79 0.97"}, "hirshfeld_charges_e": {"Si46": 0.01, "Ge72": 0.47, "F79": -0.23, "H80": 0.12}, "gap_eV": {"r²SCAN+rVV10": 1.43, "HSE06-D3(BJ)": 1.86}, "dipole_e_Å": -0.08}, {"state": "the saddle", "is": "a saddle", "energy_eV": 1.34, "lengths_Å": {"Ge72–F79": 2.1, "Si46–H80": 1.73, "F79–H80": 1.35, "Ge72–Si46": 2.74}, "angles_deg": {"H80–F79–Ge72": 59, "Si46–Ge72–F79": 78, "F79–H80–Si46": 177, "Ge72–Si46–H80": 41}, "imaginary_wavenumber_per_cm": 924, "stiff_vibrations_per_cm": [3728, 3770, 3785], "bonded_neighbours_Å": {"Si46": "H80 1.73, Si45 2.35, Si37 2.35, Si43 2.36, Ge72 2.74", "Ge72": "O75 1.75, O77 1.76, O73 1.78, H80 1.83, F79 2.10, Si46 2.74", "F79": "Ge72 2.10", "H80": "Si46 1.73, Ge72 1.83"}, "hirshfeld_charges_e": {"Si46": 0.04, "Ge72": 0.54, "F79": -0.23, "H80": 0.01}, "gap_eV": {"r²SCAN+rVV10": 1.43, "HSE06-D3(BJ)": 1.86}, "dipole_e_Å": -0.23}, {"state": "the path's end", "is": "a minimum", "energy_eV": -0.3, "lengths_Å": {"Ge72–F79": 1.74, "Si46–H80": 1.49, "F79–H80": 2.84, "Ge72–Si46": 4.24}, "stiff_vibrations_per_cm": [2161, 3771, 3798, 3802], "bonded_neighbours_Å": {"Si46": "H80 1.49, Si37 2.34, Si43 2.34, Si45 2.35", "Ge72": "F79 1.74, O75 1.74, O77 1.74, O73 1.74", "F79": "Ge72 1.74", "H80": "Si46 1.49"}, "hirshfeld_charges_e": {"Si46": 0.06, "Ge72": 0.65, "F79": -0.22, "H80": -0.08}, "gap_eV": {"r²SCAN+rVV10": 1.43, "HSE06-D3(BJ)": 1.85}, "dipole_e_Å": -0.02}, {"state": "the surface after the step", "is": "a minimum", "lengths_Å": {"Si46–H80": 1.5}, "stiff_vibrations_per_cm": [2145], "bonded_neighbours_Å": {"Si46": "H80 1.50, Si37 2.35, Si43 2.35, Si45 2.35", "H80": "Si46 1.50"}, "hirshfeld_charges_e": {"Si46": 0.06, "H80": -0.07}, "gap_eV": {"r²SCAN+rVV10": 1.43, "HSE06-D3(BJ)": 1.85}, "band_edges_from_the_vacuum_eV": {"r²SCAN+rVV10": {"highest_filled": -5.05, "lowest_empty": -3.62}, "HSE06-D3(BJ)": {"highest_filled": -5.27, "lowest_empty": -3.42}}, "dipole_e_Å": 0.0}, {"state": "the leaving gas", "is": "a molecule of GeH₃O₃F", "lengths_Å": {"Ge72–F79": 1.73}, "stiff_vibrations_per_cm": [3804, 3808, 3812], "bonded_neighbours_Å": {"Ge72": "F79 1.73, O75 1.74, O77 1.74, O73 1.74", "F79": "Ge72 1.73"}, "hirshfeld_charges_e": {"Ge72": 0.66, "F79": -0.26}, "homo_lumo_gap_eV": {"r²SCAN+rVV10": 6.84, "HSE06-D3(BJ)": 7.93}}]}, "structures": {"about": "Positions in Å of the reacting groups and the atoms that hold them, with the vacuum along +z. The minima and saddles are r²SCAN+rVV10's. The slab is periodic in its plane, so two bonded atoms may be printed a cell apart.", "the path's start": "Si37 5.79 5.56 13.76; Si43 1.90 5.56 13.77; Si45 3.85 2.19 13.76; Si46 3.85 4.44 14.45; Ge72 3.87 4.50 16.82; O73 5.19 3.54 17.53; H74 5.60 4.05 18.24; O75 3.97 6.09 17.57; H76 3.09 6.38 17.87; O77 2.33 3.75 17.48; H78 2.55 3.07 18.13; F79 1.20 5.86 18.23; H80 1.50 4.97 18.01", "the saddle": "Si37 5.79 5.56 13.81; Si43 1.90 5.56 13.74; Si45 3.84 2.20 13.80; Si46 3.84 4.44 14.49; Ge72 4.24 4.26 17.19; O73 5.75 3.40 16.83; H74 5.62 2.46 16.99; O75 4.89 5.73 17.89; H76 4.16 6.35 18.02; O77 3.40 3.01 18.10; H78 2.50 3.29 18.27; F79 2.39 5.25 17.07; H80 3.03 4.86 15.96", "the path's end": "Si37 5.77 5.55 13.75; Si43 1.92 5.55 13.76; Si45 3.84 2.21 13.78; Si46 3.85 4.45 14.50; Ge72 3.09 3.58 18.58; O73 4.48 2.67 18.03; H74 4.35 1.72 18.11; O75 3.43 5.29 18.63; H76 3.53 5.65 17.74; O77 2.62 3.00 20.15; H78 1.81 3.42 20.47; F79 1.78 3.31 17.48; H80 3.88 4.49 15.99"}, "run_times": ["relaxations with the learned potential PET-MAD and D3(BJ) (78 atoms): 125 s on 8 vCPUs (AMD EPYC).", "search for the step's paths with the learned potential PET-MAD and D3(BJ) (80 atoms): 923 s on 16 vCPUs (Intel Xeon).", "starts for a second search with the learned potential PET-MAD and D3(BJ) (80 atoms): 209 s on 8 vCPUs (AMD EPYC).", "searches for saddles and their ends with a learned potential, and not DFT (80 atoms): 65 s on one shared H100.", "single points on a second search's paths with the learned potential PET-MAD and D3(BJ) (80 atoms): 115 s on 4 vCPUs (AMD EPYC).", "search for the lowest product with the learned potential PET-MAD and D3(BJ) (80 atoms): 127 s on 16 vCPUs (AMD EPYC).", "first guesses at the step's saddles with the learned potential PET-MAD and D3(BJ) (80 atoms): 278 s on 16 vCPUs (AMD EPYC).", "relaxations with a learned potential, and not DFT (72 atoms): 10 s on one shared H100.", "checks of the proposed structures with the learned potential PET-MAD and D3(BJ) (80 atoms): 52 s on 8 vCPUs (AMD EPYC).", "single points of a molecule or a capped cluster in HSE06-D3(BJ), ωB97M-V, r²SCAN+rVV10, in a triple-zeta basis, in PySCF, 7 runs (2 to 22 atoms): 10 to 209 s each on 8 vCPUs (AMD EPYC, Intel Xeon).", "CCSD(T) of a molecule or a capped cluster in a triple-zeta basis, with MP2 in a quadruple-zeta one, in PySCF, 4 runs (20 to 22 atoms): 922 to 2,070 s each on 16 vCPUs (AMD EPYC).", "CCSD(T) of a molecule or a capped cluster in a triple-zeta basis, with MP2 in a quadruple-zeta one, in PySCF, 3 runs (2 to 14 atoms): 10 to 76 s each on 8 vCPUs (AMD EPYC)."]}